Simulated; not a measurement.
{"formula": "In8Sb", "space_group": "I4/mmm", "property": "plasma frequency and Fermi velocity", "method": {"name": "r²SCAN", "program": "The DFT code and BoltzTraP2 26.3.1", "known_error": "In our tests on 28 metals, its plasma frequencies missed the measured ones by 13% in the median and were mostly too high, most of all in the magnets Fe and FeSn, at 1.7 and 2.6 times the measured."}, "notes": ["BoltzTraP2 interpolated the bands from 4001 irreducible k-points. The sums over the Fermi surface are at 300 K, without spin–orbit coupling. The plasma frequency is Drude's, unscreened. All electrons are taken to have one mean free path λ, which isn't calculated. Correlations that make electrons heavier are left out."], "structure": {"cell": {"a": 9.422, "c": 5.456}, "sites": [["In", "8h", 0.3348, 0.3348, 0], ["In", "8i", 0.3328, 0, 0], ["Sb", "2a", 0, 0, 0]], "relaxed_in": "r²SCAN", "starting_structure": "a calculated one from the Alexandria database"}, "values": {"plasma_frequency_eV": 7.39, "rms_fermi_velocity_1e5_m_per_s": 11.2, "resistivity_times_mean_free_path_1e-16_ohm_m2": 10.6, "lowest_plasma_frequency_eV": 7.27, "highest_plasma_frequency_eV": 7.64, "resistivity_times_mean_free_path_along_best_axis_1e-16_ohm_m2": 10.1, "resistivity_times_mean_free_path_along_worst_axis_1e-16_ohm_m2": 10.8}, "ground_state": {"method": "r²SCAN", "program": "dft", "energy_above_hull_meV_per_atom": 95, "magnetic_order": "none"}, "notes_on_the_results": {"notes": ["The plasma frequency is 7.27 eV in the ab plane and 7.64 along c, with a root mean square of 7.39. On their own k-mesh, these sums have 0.45 states per eV and atom at the Fermi level.", "The resistivity times λ is 10.8 × 10⁻¹⁶ Ω m² in the ab plane and 10.1 along c, with a harmonic mean of 10.6."]}, "run_times": {"this_property": ["r²SCAN single point with band energies (9 atoms, 180 k-points, bands at 42 k-points): 17 s on 4 vCPUs (AMD EPYC).", "r²SCAN single point with band energies, 11 runs (9 atoms, 180 k-points): from 8 s (bands at 94 k-points) to 66 s (bands at 2,000 k-points) on 16 vCPUs (AMD EPYC), summing to 5.0 min.", "BoltzTraP2, band interpolation and Boltzmann transport, 5 runs (9 atoms, 5 bands): from 8 s (42 irreducible k-points) to 23 s (1,503 irreducible k-points) on 4 vCPUs (Intel Xeon), summing to 69 s.", "BoltzTraP2, band interpolation and Boltzmann transport (9 atoms, 5 bands, 4,001 irreducible k-points): 3.0 min on 32 vCPUs (AMD EPYC).", "Together these used 3.1 vCPU-hours."]}}